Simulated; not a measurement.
{"formula": "LaPdSn", "space_group": "P-62m", "property": "electron–phonon coupling and superconductivity", "method": {"name": "Harmonic phonons and their coupling to the electrons by linear response in r²SCAN, without spin–orbit coupling, and then the isotropic Eliashberg equations, with an assumed μ* of 0.13, the conventional value (arXiv:cond-mat/9604124), which we take at the phonons' root mean square energy", "program": "dft", "known_error": "In our tests on 39 superconductors it gave 0.3 to 5.5 times the measured transition temperature, and typically 1.3 times, on 20 its λ was typically 1.5 times the value inferred from experiment, and a few metals that hardly superconduct, or don't, got transitions of up to 12 K."}, "notes": ["The mesh of phonons stands for a supercell 13 Å wide. The electrons' smearing of 0.4 eV, with which the phonons were calculated, can hide a weak charge-density wave. For the sums over the Fermi surface, the phonons and their coupling were interpolated onto a much denser mesh.", "A transition temperature of zero means that none was found down to 0.1 K."], "caution": "Some of these results are doubtful; see the notes after them.", "structure": {"cell": {"a": 7.7, "c": 4.213}, "sites": [["La", "3f", 0.4152, 0, 0], ["Pd", "1a", 0, 0, 0], ["Pd", "2d", "1/3", "2/3", 0.5], ["Sn", "3g", 0.7536, 0, 0.5]], "relaxed_in": "r²SCAN", "starting_structure": "a calculated one from the Materials Project"}, "values": {"electron_phonon_coupling_lambda": 0.17, "lambda_by_the_element_that_moves": {"La": 0.06, "Pd": 0.06, "Sn": 0.05}, "three_lowest_branches_share_of_lambda_percent": 23, "most_strongly_coupled_share_of_the_zone_that_gives_half_of_lambda_percent": 34, "superconducting_temperature_K": 0.0, "superconducting_temperature_at_other_mu_star_K": {"0.10": 0, "0.16": 0}, "superconducting_temperature_anisotropic_K": 0.0, "sommerfeld_coefficient_with_phonon_enhancement_mJ_per_K2_per_mol_of_formula_units": 2.0, "states_of_both_spins_at_fermi_level_per_eV_per_atom": 0.24, "plasma_energy_eV": 2.1, "root_mean_square_fermi_speed_1e6_m_per_s": 0.41, "coupling_weighted_logarithmic_mean_phonon_energy_meV": 10, "coupling_weighted_root_mean_square_phonon_energy_meV": 12, "lambda_times_mean_square_phonon_energy_meV2": 22, "phonon_energy_below_which_half_of_lambda_lies_meV": 11, "highest_phonon_energy_meV": 21}, "ground_state": {"method": "r²SCAN", "program": "dft", "energy_above_hull_meV_per_atom": 0, "magnetic_order": "none"}, "notes_on_the_results": {"notes": ["With an eighth of the points on the mesh for the Fermi surface, λ comes out 1% lower. The full mesh's density of states is within 3% of the converged one. The phonons' own mesh wasn't refined. At q = (0, 0, 0.5) and q = (0.5, 0, 0.5) in the reciprocal axes of the cell that is given, where a distortion would double the primitive cell, the phonons are merely interpolated, so an instability there could be missed."]}, "run_times": {"this_property": ["r²SCAN single point, 2 runs (9 atoms): 10 s (54 k-points) and 27 s (588 k-points) on 4 vCPUs (AMD EPYC).", "r²SCAN relaxation (9 atoms, 225 k-points, 2 steps): 19 s on 4 vCPUs (AMD EPYC).", "r²SCAN DFPT electron–phonon coupling with its ground state, Boltzmann resistivity and Eliashberg equations (9 atoms, 324 k-points, 12-point q-mesh, 6,144-point fine k- and q-mesh): 16 min on 60 vCPUs (Intel Xeon).", "Together these used 16 vCPU-hours."]}}